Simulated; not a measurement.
{"formula": "PdPtZn3Sn2", "space_group": "P6_3/mmc", "property": "orbital make-up of the electronic states", "method": {"name": "r²SCAN, with Löwdin's projections of the states", "program": "our DFT code", "known_error": "In our tests on 61 crystals, our DFT code and VASP agreed within 0.05 eV on a centre and 1 point on a share nine times in ten, but another choice of orbitals often changes a share by 10 to 60% of itself, and typically moves a centre by 0.1 eV, or by 0.3 for an early metal's d and 0.7 for a metal's p."}, "notes": ["Our DFT code projects the states on free atoms' orbitals, made orthogonal by Löwdin's method, and our own script averages over energy, so counts and shares are approximate.", "A shell's centre is the mean energy of the middle 80% of its filled states, over all its element's atoms, and its marks are the means around their 10% and 90% points. Its count includes its share of the bonds, so a formally empty shell has one too.", "In our tests against measurement (in arXiv:1505.05245 and arXiv:2007.11150), r²SCAN put the d states of Zn and Cd 1.6 to 3.2 eV too high.", "Energies are from the Fermi level, and states are counted down to −12 eV, or −17 for Zn 3d, Sn 5s and Sn 5p. A shell may have gaps between its marks, so its centre is a mean and needn't be a level. Weight in a distant band can pull a mark far out, and the centre too.", "Densities of states are of both spins, and are converged to about 5%, except beside narrow peaks and in dips. Those at the Fermi level are averaged over about 0.1 eV, so beside a steep edge they take in its tail.", "The rest of the states lies in shells that aren't named, such as most elements' outer s, or in no orbital, as between the atoms. Most metals' empty p shells aren't projected on, so their neighbours' counts and shares take in part of that weight.", "These states are calculated without spin–orbit coupling, which would split Pt 5d and Sn 5p.", "The remaining notes are on the crystal's structure and ground state.", "r²SCAN puts grey tin, the reference for Sn, about 0.1 eV per atom too far below white tin, the metal (against the real difference in Mehl et al., arXiv:2010.07168). So a metal's formation energy can be about 0.1 eV too high for each Sn atom, as our fit to measured intermetallics also finds, with a wide scatter. That changes its energy above the hull only where elemental Sn is a competing phase."], "structure": {"cell": {"a": 4.335, "c": 15.599}, "sites": [["Pd", "2a", 0, 0, 0], ["Pt", "2c", "1/3", "2/3", 0.25], ["Zn", "2d", "1/3", "2/3", 0.75], ["Zn", "4e", 0, 0, 0.1687], ["Sn", "4f", "1/3", "2/3", 0.0729]], "relaxed_in": "r²SCAN", "starting_structure": "a calculated one, made by putting other elements into a structure from the Materials Project or the Crystallography Open Database and relaxing it with the learned potential PET-OMat"}, "values": {"filled_shells": {"Pd 4d": {"electrons_per_atom": 9.3, "centre_eV": -3.78, "lower_mark_eV": -5.3, "upper_mark_eV": -2.5}, "Pt 5d": {"electrons_per_atom": 9.3, "centre_eV": -3.88, "lower_mark_eV": -6.3, "upper_mark_eV": -2.2}, "Zn 3d": {"electrons_per_atom": 10.0, "centre_eV": -7.66, "lower_mark_eV": -8.2, "upper_mark_eV": -7.0}, "Sn 5s": {"electrons_per_atom": 1.6, "centre_eV": -7.51, "lower_mark_eV": -9.9, "upper_mark_eV": -2.0}, "Sn 5p": {"electrons_per_atom": 2.9, "centre_eV": -3.36, "lower_mark_eV": -7.2, "upper_mark_eV": -0.7}}, "states_at_the_fermi_level_per_eV_per_atom": 0.25, "mean_states_per_eV_per_atom_in_ranges_from_the_fermi_level": {"−1.5 to 0 eV": 0.36, "−0.3 to 0 eV": 0.27, "0 to 0.3 eV": 0.23, "0 to 1.5 eV": 0.28}, "shares_at_the_fermi_level_percent": {"Sn 5p": 39, "Pt 5d": 8, "Pd 4d": 7, "Sn 5s": 7, "Zn 3d": 1, "the rest": 38}, "states_at_the_fermi_level_per_eV_per_atom_of_its_element": {"Pd 4d": 0.12, "Pt 5d": 0.14, "Zn 3d": 0.006, "Sn 5s": 0.059, "Sn 5p": 0.34}}, "ground_state": {"method": "r²SCAN", "program": "our DFT code", "energy_above_hull_meV_per_atom": 9, "magnetic_order": "none"}, "notes_on_the_results": {"notes": ["Within 1.5 eV of the Fermi level the density of states, per eV and atom and averaged over about 0.1 eV, is highest (0.47) at the lower end of that range. Within 1.5 eV of the Fermi level it is lowest (0.19) at +0.70 eV."]}, "run_times": {"this_property": ["Our DFT code, r²SCAN single point with density of states (14 atoms, 300 k-points, 1,620-point k-mesh for the density of states): 20 s on 16 vCPUs (AMD EPYC)."]}}